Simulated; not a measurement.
{"subject": "Diffusion of one Mg adatom at a close-packed step of Ni(100)", "series": ["Adatoms at a close-packed step of Ni(100), in which the adatom changes", "Mg adatoms at a close-packed step of metals' fcc (100) faces, in which the substrate's metal changes"], "substrate": "The cell has Ni₈₀ and one adatom, in 10.05 × 11.51 Å at 84°, and is 23.3 Å high. It was cut from the fcc crystal (a = 3.554 Å in RPBE), with close-packed rows along x, and its lowest 40 atoms are held. The slab is the vicinal (9 1 1) face, whose straight steps have no kinks and lie only four or five rows apart. In RPBE the slab's moments of over 0.3 μB are all parallel. The clean slab was relaxed in each semilocal method, also from one random shake, which found nothing lower by over 0.02 eV. No other reconstruction was tried, whatever the real face does.", "method": {"RPBE": "Plane-wave PAW in the DFT code, with a cutoff of 420 eV (the middle of a smooth one), 3 × 3 k-points centred on Γ, Gaussian smearing of 0.15 eV extrapolated to zero, and a dipole correction. Spin is collinear, with a free moment. Each site and saddle is converged to 0.03 eV/Å on DFT's own forces, and each saddle's DFT curvature along its path is negative or nearly zero, unless a doubt says otherwise. Forces had an SCF tolerance of 1e-6 eV an atom, which is looser than the default. Each energy had the default, and the program's search for lower electronic states. In a magnetic slab that search keeps the order of the slab's moments.", "r²SCAN+rVV10": "Converged in the same way at its own lattice constant (-2.5%), with a cutoff of 510 eV. Its points began at RPBE's, and it had no search of its own for other sites or paths.", "search": "The learned potential PET-OMat-S v1.0.0, corrected to this case's 43 RPBE points, proposed the structures. From 18 unlike places it found 4 sites and traced 6 paths between sites, and 1 exchange with one surface atom, of which DFT followed the lowest if it came within about 0.6 eV of the hops. Every energy here is DFT's, but which sites a saddle joins, and the stability of each point in other directions, rest on that corrected potential.", "left_out": "The energies have no zero-point or thermal part, and no spin–orbit coupling. The cell is neutral, and the surface has no defects but those named."}, "known_errors": ["Against 5 measured barriers along steps, r²SCAN+rVV10's median error is 35% (0.27 eV), and against 10 measured Ehrlich–Schwoebel barriers it is 0.15 eV (120% of their mean size), with 0.68 eV the worst. PBEsol's are 39% and 136%, and RPBE's 30% and 98%. Always guessing the median measured value would err by 18% and 0.05 eV (44%), so both miss our marks. It was noticed afterwards that one measured descent probably counts from a trap at the step's brink. Counted so, r²SCAN+rVV10's median error falls to 0.10 eV (85%), which still misses. Real steps have kinks, at which descent can be easier. On flat faces, mostly of metals, r²SCAN+rVV10's barriers have a median error of 26% against 87 measurements, which misses our mark of 20%.", "Against 26 measured adsorption energies of metal atoms, nearly all on metals, r²SCAN+rVV10's median error is 26% (0.53 eV; always guessing the measured median gives 15%), and it binds too strongly in 21. That misses our mark of 10%.", "A harder search from other starts, begun on another potential, was made for 7 random cases of this sort (1 slower one had not ended, and may do worse). It changed none of 27 barriers by over 0.03 eV, and 1 more had a value in only one of the searches. Rearranged structures are only met by chance, and it met one over 0.1 eV below the usual search's lowest in none of those cases.", "In 4 random cases at steps, one more layer with a finer k-mesh and more vacuum changed barriers by a mean of 0.02 eV (4% of their mean size) and at most 0.05 eV, and adsorption energies by a mean of 0.01 eV (1% or less of their mean size) and at most 0.01 eV. It changed one case's Ehrlich–Schwoebel barriers by more, from +0.09 to -0.06 eV by a hop, and from -0.07 to -0.16 by exchange. Wider terraces weren't tried. "], "meanings": "An adsorption energy is from the clean slab and the free atom, and is negative where the atom binds. The terrace's hop runs along the step, between the first and second rows behind the edge's own. A barrier for descending counts from the lowest site at the brink, or from the terrace's if the brink has none. An Ehrlich–Schwoebel barrier is the descent's saddle less that of the terrace's hop. In an exchange the adatom takes the place of an atom of the edge, and pushes it out to the step's foot. Exchange on the terrace and along the foot isn't covered, though on some (100) faces it is the terrace's easier move.", "energies_eV": {"barrier for hopping on the terrace": {"RPBE": 0.327, "r²SCAN+rVV10": 0.34}, "barrier for hopping along the step's foot": {"RPBE": 0.195, "r²SCAN+rVV10": 0.249}, "barrier for descending by a hop": {"RPBE": 0.601, "r²SCAN+rVV10": 0.777}, "Ehrlich–Schwoebel barrier, by a hop": {"RPBE": 0.331, "r²SCAN+rVV10": 0.631}, "barrier for descending by exchange": {"RPBE": 0.907, "r²SCAN+rVV10": 1.054}, "Ehrlich–Schwoebel barrier, by exchange": {"RPBE": 0.638, "r²SCAN+rVV10": 0.907}, "energy at the step's foot, from the terrace": {"RPBE": -0.451, "r²SCAN+rVV10": -0.385}, "adsorption energy at the step's foot": {"RPBE": -2.402, "r²SCAN+rVV10": -3.066}}, "rates_per_second": {"about": "At 25, 100, 250 and 400 °C, for crossing one copy of that saddle from the site that its barrier counts from, by transition-state theory with no tunnelling or recrossing. Every method takes RPBE's prefactors, which treat the adatom alone, on a held slab, as a quantum harmonic oscillator. The prefactors haven't been checked against measurements, and an error of 0.1 eV in a barrier changes a rate 49-fold at 25 °C and 5.6-fold at 400 °C.", "hopping on the terrace": {"prefactor": "4.5e12, 4.4e12, 4.4e12, 4.4e12 (from vibrations of 4.1, 4.1 and 7.1 THz at the site, and 3.8 and 7.2 THz across the saddle)", "RPBE": "1.3e7, 1.7e8, 3.1e9, 1.6e10", "r²SCAN+rVV10": "8.0e6, 1.1e8, 2.3e9, 1.3e10"}, "hopping along the step's foot": {"prefactor": "3.6e12, 3.5e12, 3.5e12, 3.5e12 (from vibrations of 3.4, 5.4 and 7.1 THz at the site, and 5.0 and 7.5 THz across the saddle)", "RPBE": "1.8e9, 8.2e9, 4.7e10, 1.2e11", "r²SCAN+rVV10": "2.2e8, 1.5e9, 1.4e10, 4.8e10"}, "descending by a hop": {"prefactor": "5.5e12, 5.5e12, 5.4e12, 5.4e12 (from vibrations of 4.0, 4.1 and 7.1 THz at the site, and 3.3 and 6.5 THz across the saddle)", "RPBE": "3.8e2, 4.2e4, 8.8e6, 1.7e8", "r²SCAN+rVV10": "4.1e-1, 1.8e2, 1.8e5, 8.2e6"}, "descending by exchange": {"prefactor": "4.5e12, 4.4e12, 4.4e12, 4.4e12 (assumed to be that for hopping on the terrace, so these rates may be tenfold off or more)", "RPBE": "2.1e-3, 2.5e0, 8.1e3, 7.1e5", "r²SCAN+rVV10": "6.8e-6, 2.6e-2, 3.1e2, 5.7e4"}}, "sites_and_saddles_in_RPBE": {"terrace site": {"nearest_neighbours_A": "1 Ni at 2.59, 3 Ni at 2.60", "distance_beyond_the_edge's_row_A": -3.71, "height_over_the_edge's_row_A": 1.94, "most_displaced_atom_of_the_slab": "Ni, by 0.02 Å", "adatom's_Bader_charge_e": 1.16, "adatom's_Hirshfeld_moment_muB_along_the_top_layer's": -0.05, "change_in_the_work_function_eV": -0.64, "atoms_around_the_adatom_A": "Mg 0.00 0.00 0.00; Ni 1.27 1.52 -1.67; Ni -1.27 1.52 -1.67; Ni 1.26 -0.97 -2.05; Ni -1.27 -0.97 -2.05; Ni 0.00 0.53 -3.56"}, "saddle on the terrace": {"energy_over_the_terrace_site_eV": 0.327, "nearest_neighbours_A": "2 Ni at 2.47", "distance_beyond_the_edge's_row_A": -3.71, "height_over_the_edge's_row_A": 2.11, "most_displaced_atom_of_the_slab": "Ni, by 0.06 Å", "adatom's_Bader_charge_e": 1.02, "adatom's_Hirshfeld_moment_muB_along_the_top_layer's": 0.01, "change_in_the_work_function_eV": -0.69, "adatom's_rough_share_of_the_motion_along_the_path": 0.97, "atoms_around_the_adatom_A": "Mg 0.00 0.00 0.00; Ni -0.01 1.57 -1.90; Ni -0.01 -0.95 -2.28; Ni 2.48 1.52 -1.82; Ni 2.48 -0.93 -2.19; Ni -2.49 1.53 -1.82; Ni -2.49 -0.93 -2.19; Ni 1.26 0.56 -3.75; Ni -1.27 0.56 -3.75"}, "site at the brink": {"energy_over_the_terrace_site_eV": 0.057, "nearest_neighbours_A": "2 Ni at 2.58, 2 Ni at 2.62", "distance_beyond_the_edge's_row_A": -1.26, "height_over_the_edge's_row_A": 1.92, "most_displaced_atom_of_the_slab": "Ni, by 0.02 Å", "adatom's_Bader_charge_e": 1.14, "adatom's_Hirshfeld_moment_muB_along_the_top_layer's": -0.06, "change_in_the_work_function_eV": -0.67, "atoms_around_the_adatom_A": "Mg 0.00 0.00 0.00; Ni -1.27 -0.92 -2.05; Ni 1.27 -0.92 -2.05; Ni -1.26 1.55 -1.70; Ni 1.26 1.55 -1.70; Ni 0.00 0.60 -3.56"}, "saddle of the descent by a hop": {"energy_over_the_terrace_site_eV": 0.658, "nearest_neighbours_A": "2 Ni at 2.51", "distance_beyond_the_edge's_row_A": 0.72, "height_over_the_edge's_row_A": 2.02, "most_displaced_atom_of_the_slab": "Ni, by 0.03 Å", "adatom's_Bader_charge_e": 0.89, "adatom's_Hirshfeld_moment_muB_along_the_top_layer's": -0.01, "change_in_the_work_function_eV": -0.76, "adatom's_rough_share_of_the_motion_along_the_path": 0.99, "atoms_around_the_adatom_A": "Mg 0.00 0.00 0.00; Ni 1.27 -0.40 -2.13; Ni -1.28 -0.40 -2.12; Ni 0.00 1.18 -3.48; Ni 1.25 -2.85 -2.44; Ni -1.26 -2.85 -2.44; Ni 0.00 -1.36 -3.97"}, "saddle of the descent by exchange": {"energy_over_the_terrace_site_eV": 0.965, "nearest_neighbours_A": "1 Ni at 2.44, 1 Ni at 2.51, 1 Ni at 2.63, 1 Ni at 2.85", "distance_beyond_the_edge's_row_A": -0.88, "height_over_the_edge's_row_A": 1.55, "most_displaced_atom_of_the_slab": "Ni, by 1.19 Å, with its neighbours 1 Ni at 2.32, 1 Ni at 2.33, 1 Mg at 2.51, 1 Ni at 2.60, 1 Ni at 2.69 Å", "adatom's_Bader_charge_e": 1.23, "adatom's_Hirshfeld_moment_muB_along_the_top_layer's": -0.07, "change_in_the_work_function_eV": -0.51, "adatom's_rough_share_of_the_motion_along_the_path": 0.43, "atoms_around_the_adatom_A": "Mg 0.00 0.00 0.00; Ni -0.62 -1.51 -1.81; Ni -0.57 2.23 -1.00; Ni 1.90 1.21 -1.36; Ni 1.89 -1.30 -1.69; Ni 0.65 0.17 -3.18; Ni -2.92 1.17 -1.35; Ni -1.80 0.17 -3.21; Ni -3.08 -1.32 -1.72; Ni 0.72 2.68 -2.89"}, "site at the step's foot": {"energy_over_the_terrace_site_eV": -0.451, "nearest_neighbours_A": "1 Ni at 2.61, 1 Ni at 2.62, 1 Ni at 2.63, 1 Ni at 2.67, 1 Ni at 2.68", "distance_beyond_the_edge's_row_A": 2.58, "height_over_the_edge's_row_A": 0.3, "most_displaced_atom_of_the_slab": "Ni, by 0.03 Å", "adatom's_Bader_charge_e": 1.29, "adatom's_Hirshfeld_moment_muB_along_the_top_layer's": -0.07, "change_in_the_work_function_eV": -0.41, "atoms_around_the_adatom_A": "Mg 0.00 0.00 0.00; Ni -0.02 -2.52 -0.68; Ni 1.25 -0.94 -2.10; Ni -1.29 -0.93 -2.09; Ni 1.24 1.55 -1.79; Ni -1.28 1.55 -1.78; Ni 2.48 -2.48 -0.68; Ni -2.52 -2.48 -0.68; Ni -0.02 0.56 -3.68"}, "saddle along the step's foot": {"energy_over_the_terrace_site_eV": -0.255, "nearest_neighbours_A": "1 Ni at 2.47, 1 Ni at 2.58, 1 Ni at 2.76, 1 Ni at 2.77", "distance_beyond_the_edge's_row_A": 2.45, "height_over_the_edge's_row_A": 0.45, "most_displaced_atom_of_the_slab": "Ni, by 0.12 Å", "adatom's_Bader_charge_e": 1.23, "adatom's_Hirshfeld_moment_muB_along_the_top_layer's": -0.07, "change_in_the_work_function_eV": -0.43, "adatom's_rough_share_of_the_motion_along_the_path": 0.97, "atoms_around_the_adatom_A": "Mg 0.00 0.00 0.00; Ni 0.00 -0.82 -2.33; Ni 0.00 1.69 -1.94; Ni 1.24 -2.34 -0.81; Ni -1.24 -2.34 -0.81; Ni 2.50 -0.77 -2.19; Ni -2.51 -0.76 -2.19; Ni 2.49 1.68 -1.90; Ni -2.49 1.68 -1.90; Ni -1.27 0.71 -3.82; Ni 1.27 0.71 -3.82"}}, "clean_surface": {"work_function_eV": {"RPBE": 4.63, "r²SCAN+rVV10": 4.88}, "largest_Hirshfeld_moment_of_an_atom_muB": {"RPBE": 0.78, "r²SCAN+rVV10": 0.92}}, "free_atom": {"moment_muB": {"RPBE": 0.0, "r²SCAN+rVV10": 0.0}}, "run_times": ["r²SCAN+rVV10 relaxation of a bulk metal in the DFT code (1 atoms): 9 s on 8 vCPUs (AMD EPYC).", "r²SCAN+rVV10 relaxation of a clean slab (80 atoms): 1,338 s on 16 vCPUs (Intel Xeon).", "RPBE relaxation of a bulk metal in the DFT code (1 atoms): 8 s on 8 vCPUs (AMD EPYC).", "RPBE relaxation of a clean slab, 2 runs (80 atoms): 109 to 387 s each on 16 vCPUs (Intel Xeon 6975P-C).", "search for sites and paths on the learned potential PET-OMat-S v1.0.0 (81 atoms): 150 s on 8 vCPUs (AMD EPYC).", "RPBE single points that steer the search in the DFT code, 6 runs (81 atoms): 14 to 20 s each on one H100.", "search for sites and paths on the learned potential PET-OMat-S v1.0.0, corrected to the DFT points so far, 3 runs (81 atoms): 147 to 289 s each on 8 vCPUs (AMD EPYC, Intel Xeon).", "RPBE points that settle a minimum, and its search for lower states, in the DFT code, 3 runs (81 atoms): 31 to 38 s each on one H100.", "RPBE points that settle a saddle, and its search for lower states, in the DFT code, 5 runs (81 atoms): 29 to 89 s each on one H100.", "RPBE single point of a clean slab, with the search for lower states, in the DFT code (80 atoms): 491 s on 16 vCPUs (AMD EPYC 9755).", "RPBE states of a free atom in the DFT code (1 atoms): 7 s on 8 vCPUs (AMD EPYC).", "RPBE single points for the adatom's vibrations in the DFT code, 6 runs (81 atoms): 28 to 49 s each on one H100.", "r²SCAN+rVV10 single point of a clean slab, with the search for lower states, in the DFT code (80 atoms): 1,713 s on 16 vCPUs (Intel Xeon).", "r²SCAN+rVV10 states of a free atom in the DFT code (1 atoms): 47 s on 8 vCPUs (AMD EPYC).", "r²SCAN+rVV10 points that settle a minimum, and its search for lower states, in the DFT code, 3 runs (81 atoms): 54 to 79 s each on one H100.", "r²SCAN+rVV10 points that settle a saddle, and its search for lower states, in the DFT code, 4 runs (81 atoms): 50 to 68 s each on one H100."]}